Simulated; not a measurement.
{"formula": "LaPtCuGa2", "space_group": "P4/nmm", "property": "optical response and colour of a metal", "method": {"name": "r²SCAN", "program": "dft", "known_error": "In our tests on 21 metals, its reflectance near 633 nm missed the measured one by 4 percentage points in the median, but by 19 to 28 in copper, TiN and AuAl₂, and in an earlier test by 38 in VN."}, "notes": ["The spectrum is that of independent particles, without local fields or spin–orbit coupling. The free electrons' damping isn't calculated, but taken as 0.1 eV. The transitions between bands are smeared by 0.1 eV, and their lifetimes, which would smooth peaks and dips, are left out.", "A reflectance is a flat surface's at normal incidence, and the colour is that of its mirror reflection in daylight. They and ε are means over polarisations. The film is free-standing and has that mean ε, and the sunlight is AM1.5G. The sphere is far smaller than the wavelength, and a value for a range is a mean over photon energy.", "r²SCAN puts the filled d bands of Cu too high, so any transitions from them begin too low, in a true metal by some tenths of an eV. r²SCAN misplaces the f levels of La, so the transitions from or to them are unreliable.", "The lowest plasmon is taken as the first energy at which ε₁ rises through zero with an ε₂ under 2, or under 5 if that zero is sharp. The strongest peak of energy loss can lie far higher. Over 8 eV ε₁ often grazes zero, so the plasmon can be many eV wide, and another zero could have counted. Its energy hasn't been tested against measurement."], "values": {"unscreened_plasma_energy_of_free_electrons_eV": 4.18, "least_unscreened_plasma_energy_over_polarisations_eV": 3.71, "polarisation_of_plasmon_and_onset": "across c", "lowest_plasmon_eV": 13.14, "interband_onset_eV": null, "reflectance_percent": {"450 nm": 51, "550 nm": 54, "633 nm": 57, "650 nm": 59}, "permittivity_at_633_nm": {"ε1": -6.4, "ε2": 18}, "interband_ε2": {"0.5 eV": 87, "0.75 eV": 46, "1 eV": 30, "1.25 eV": 22, "1.5 eV": 23, "2 eV": 17, "3 eV": 8.3, "5 eV": 9.2}, "plasmonic_quality_−ε1/ε2_at_633_nm": 0.37, "colour_CIELAB": {"L*": 78, "a*": 2, "b*": 3, "C*": 4}, "sunlight_absorbed_by_an_opaque_piece_percent": 39, "daylight_through_a_10_nm_film_percent": 29, "width_of_hyperbolic_range_eV": 0.0, "absorption_of_a_small_sphere_in_water_um2_per_um3": {"400 to 700 nm": 21, "700 to 1350 nm": 5.6}, "mean_interband_ε2_from_800_to_2500_nm": 37}, "structure": {"origin_choice": 2, "cell": {"a": 4.216, "c": 10.48}, "sites": [["La", "2c", 0.25, 0.25, 0.257], ["Pt", "2a", 0.75, 0.25, 0], ["Cu", "2c", 0.25, 0.25, 0.6278], ["Ga", "2b", 0.75, 0.25, 0.5], ["Ga", "2c", 0.25, 0.25, 0.8628]], "relaxed_in": "r²SCAN", "starting_structure": "a calculated one from the Open Quantum Materials Database"}, "ground_state": {"method": "r²SCAN", "program": "dft", "energy_above_hull_meV_per_atom": 56, "magnetic_order": "none"}, "notes_on_the_results": {"notes": ["The free electrons' plasma energy is 4.18 eV (4.4 across c and 3.7 along c). The plasmon is given for light polarised across c, where the crystal conducts best. That polarisation's ε₁ first rises through zero at 1.41 eV, but with an ε₂ of 26 that is too damped to count as a plasmon. The lowest zero that is sharp, or has little loss, is the plasmon at 13.14 eV.", "Up to 8 eV, the mean ε₂ of the transitions between bands has a local peak of 10 at 3.8 eV. For light polarised across c, the ε₂ of the transitions between bands is already over 1 at 0.3 eV, the lowest energy that is looked at, so no onset is given. A clear window, in which it stays under 1 just above the plasmon, is looked for only where the plasmon lies under 5 eV.", "At 633 nm, by axis, ε is −8.5 + 22i across c and −2.2 + 7.7i along c. Depending on the polarisation, it reflects 64% across c and 45% along c, a contrast of 18 points by the unrounded values.", "Between 0.5 and 5 eV, a small sphere of it in water absorbs with its most prominent peak at 3.17 eV, where its cross-section for each volume is 39 μm² per μm³ and ε is −2.4 + 7.2i for the polarisation that absorbs most. By 5 eV that cross-section has risen further, to 55. The sphere's plasmon needs ε₁ near −3.5 and a small ε₂.", "From 3.74 eV to 5.10 eV, ε₁ is negative for one polarisation and positive for another, and that is the widest of several such stretches. But to count as hyperbolic it has to be larger in size than ε₂ in both, and no such range is 0.05 eV wide. Within that stretch it comes nearest at 4.36 eV, where ε is −1.3 + 8.1i across c and 2.0 + 9.9i along c."]}, "run_times": {"this_property": ["r²SCAN single point with independent-particle optics (10 atoms, 300 k-points, 75-point k-mesh for the optics, 165 bands, k·p interpolation between the k-points): 2.4 min on 4 vCPUs (Intel Xeon)."]}}